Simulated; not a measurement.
{"formula": "Gd2Te4SO14", "space_group": "P-1", "property": "Bader charges", "method": {"name": "r²SCAN, with Bader's analysis of the density", "program": "our DFT code", "known_error": "In our tests on over 100 crystals, our DFT code's and VASP's mean charges of an element differed by 0.01 e in the median, and by about 0.3 e at most, in perchlorates, where our DFT code's match a calculation with all the electrons."}, "notes": ["Sites are numbered by element in the order of the structure's list, and are given only where an element's atoms differ by 0.05 e or more.", "A Bader charge is not an oxidation state: in a salt it's usually smaller, and in an alloy it also counts how the atoms share the space.", "Our own script averages the atoms' charges, and gives any maximum of the density on a bond between two like atoms of a non-metal or metalloid to those atoms.", "The values leave out spin–orbit coupling.", "The remaining notes are on the crystal's structure and ground state.", "The gap in r²SCAN is typically 20 to 30% too narrow, by our tests.", "r²SCAN can choose the wrong magnetic order, or give one to a crystal that really has none."], "caution": "The crystal's structure or ground state is in some doubt; see the notes after the results.", "structure": {"cell": {"a": 6.893, "b": 9.419, "c": 10.004, "alpha": 90.07, "beta": 72.78, "gamma": 88.22}, "sites": [["Gd", "2i", 0.1324, 0.197, 0.4189], ["Gd", "2i", 0.2594, 0.9761, 0.7198], ["Te", "2i", 0.1261, 0.2523, 0.0432], ["Te", "2i", 0.2599, 0.8933, 0.2153], ["Te", "2i", 0.4281, 0.6371, 0.8592], ["Te", "2i", 0.4432, 0.6951, 0.458], ["S", "2i", 0.0213, 0.4541, 0.7169], ["O", "2i", 0.0193, 0.9222, 0.3661], ["O", "2i", 0.0344, 0.3823, 0.5832], ["O", "2i", 0.0828, 0.1221, 0.1921], ["O", "2i", 0.0879, 0.4057, 0.2794], ["O", "2i", 0.09, 0.6293, 0.1621], ["O", "2i", 0.1822, 0.1157, 0.9045], ["O", "2i", 0.2197, 0.8051, 0.5629], ["O", "2i", 0.2304, 0.4791, 0.7228], ["O", "2i", 0.2254, 0.7804, 0.8864], ["O", "2i", 0.3671, 0.1631, 0.5599], ["O", "2i", 0.3895, 0.7317, 0.2813], ["O", "2i", 0.3987, 0.0238, 0.2913], ["O", "2i", 0.4207, 0.2543, 0.0451], ["O", "2i", 0.4453, 0.3137, 0.3258]], "relaxed_in": "r²SCAN", "starting_structure": "a measured one from the Crystallography Open Database"}, "values": {"mean_charges_e": {"Gd": 2.28, "Te": 2.43, "S": 4.08, "O": -1.31}, "charges_of_unlike_sites_e": {"Te1": 2.44, "Te2": 2.43, "Te3": 2.38, "Te4": 2.44, "O1": -1.28, "O2": -1.44, "O3": -1.27, "O4": -1.43, "O5": -1.43, "O6": -1.26, "O7": -1.29, "O8": -1.43, "O9": -1.24, "O10": -1.28, "O11": -1.23, "O12": -1.28, "O13": -1.24, "O14": -1.25}, "mean_basin_volumes_Å3": {"Gd": 14.1, "Te": 18.7, "S": 3.5, "O": 14.5}}, "ground_state": {"method": "r²SCAN", "program": "our DFT code", "energy_above_hull_meV_per_atom": 0, "magnetic_order": "ferrimagnetic", "kind_of_order_is_decided_in_this_method": false}, "notes_on_the_results": {"notes": ["The remaining notes are on the crystal's structure and ground state.", "The magnetic order is undecided, since the lowest states are too close to rank with confidence. Its opposed Gd moments are equal, as in an antiferromagnet, and it counts as ferrimagnetic only because no symmetry relates their sites."]}, "run_times": {"this_property": ["Our DFT code, r²SCAN single point with Bader charges (42 atoms, 72 k-points, spin-polarised): 2.9 min on 16 vCPUs (AMD EPYC)."]}}